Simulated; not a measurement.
{"formula": "SrFeGa3", "space_group": "Pm-3m", "property": "core-level shift in X-ray photoemission", "of": {"line": "Sr 3d", "reference": "strontium, in space group 225"}, "method": {"name": "r²SCAN without spin–orbit coupling, with a core electron lifted to the Fermi level on one atom in a supercell of 40 atoms, and the valence electrons relaxed (ΔSCF). Our own script subtracts the reference crystal's result", "program": "VASP 6.6.1", "known_error": "Our only tests on magnets were ten lines of Fe, Co, Ni, NiO, Co₃Sn₂S₂, CuBi₂O₄ and VN (to which r²SCAN gives moments), of which divalent Cu's lay 1.5 eV below the measured one, and the others from 0.7 below to 0.4 above, while in ionic oxides without moments most lines were about 1 eV too high."}, "notes": ["A positive shift is a higher binding energy than the reference's. The initial-state part is from the level's depth in the ground state, and the screening part is positive where the hole is screened less well than in the reference. Satellites, vibrations and surfaces are left out.", "The level's depth is from the crystal's own cell, and the screening part from two runs of the supercell with the same settings, with the hole and without. There the hole's atom is a species of its own, and the others may have softer PAW files.", "The reference was calculated at its measured structure.", "The remaining notes are on the crystal's structure and ground state.", "r²SCAN puts the magnetic metals Cr, Fe and Co too low in energy beside many of their compounds, so one that has been made can seem unstable, most of all where that element is among its competing phases.", "r²SCAN can give a metal moments that are too large, or that the real one lacks, and can choose the wrong order."], "structure": {"cell": {"a": 4.655}, "sites": [["Sr", "1a", 0, 0, 0], ["Fe", "1b", 0.5, 0.5, 0.5], ["Ga", "3c", 0, 0.5, 0.5]], "relaxed_in": "r²SCAN", "starting_structure": "a calculated one from the Alexandria database"}, "values": {"binding_energy_from_the_fermi_level_eV": 133.21, "binding_energy_shift_eV": -0.99, "initial_state_part_eV": -0.94, "screening_part_eV": -0.06, "counted_from": "the Fermi level", "reference_counted_from": "the Fermi level"}, "ground_state": {"method": "r²SCAN", "program": "our DFT code", "energy_above_hull_meV_per_atom": 154, "magnetic_order": "antiferromagnetic"}, "notes_on_the_results": {"notes": ["The spins were started in the crystal's antiferromagnetic order. The reference, strontium, is calculated with no moments allowed, so any shift includes what the moments themselves do."]}, "run_times": {"this_property": ["VASP, r²SCAN ground state with its core levels, 2 runs: 19 s (1 atom, 16×16×16 k-mesh) and 7.6 min (10 atoms, 432 k-points, spin-polarised) on 16 vCPUs.", "VASP, r²SCAN ΔSCF core-level binding energy from a ground state and a core-hole run, 2 runs: 6.1 min (40 atoms, 32 k-points, spin-polarised) and 13 min (27 atoms, 16 k-points) on 16 vCPUs (Intel Xeon).", "Together these used 7.1 vCPU-hours.", "Its runs, timed or not, include those on its reference."]}}